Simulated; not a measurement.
{"formula": "CaTe", "space_group": "Fm-3m", "property": "the elastic constants, and the bulk, shear and Young's moduli, in a hybrid", "method": {"name": "small strains in a hybrid, starting from the crystal as relaxed in r²SCANh", "program": "dft", "run_in": "r²SCANh", "as_run": ["The DFT code strained the relaxed crystal in r²SCANh. Its stresses are corrected for a coarse k-mesh by runs of r²SCAN."], "in_general": "The crystal is strained slightly along each independent direction, in the hybrid that relaxed it and its own magnetic order. Each cell's atoms are relaxed on a coarse k-mesh, and r²SCAN's change of stress on a fine one corrects for that, except in a magnetic or correlated insulator, or where a strain nearly closes r²SCAN's gap. The moduli are Hill's means at 0 K. The DFT code relaxes the crystal and each strained cell's atoms, and gives the stresses. Our own scripts combine them and fit the constants."}, "notes": ["The DFT code strained the relaxed crystal in r²SCANh. Its stresses are corrected for a coarse k-mesh by runs of r²SCAN."], "values": {"bulk_modulus_in_GPa": 40, "shear_modulus_in_GPa": 27, "Young's_modulus_in_GPa": 66}, "structure": {"cell": {"a": 6.381}, "sites": [["Ca", "4a", 0, 0, 0], ["Te", "4b", 0.5, 0.5, 0.5]], "relaxed_in": "r²SCANh", "starting_structure": "a measured one from the Crystallography Open Database"}, "notes_on_the_results": {"notes": ["Elastic constants in GPa (atoms relaxed under strains of about 1%): C₁₁ = 90.8, C₁₂ = 15.0, C₄₄ = 21.1.", "A polycrystal, by Hill's mean: bulk modulus 40.3 GPa, shear modulus 26.7 GPa, Young's modulus 65.7 GPa, Poisson's ratio 0.23.", "Held at the hybrid's lattice and not its own, and with its atoms relaxed, r²SCAN gives a bulk modulus of 40.0 GPa and a shear modulus of 26.5 GPa."]}, "run_times": {"this_calculation": ["r²SCAN relaxation in a fixed cell for the elastic constants, 3 runs (2 atoms, 7×7×7 k-mesh, 1 step): 2 to 4 s each on 4 vCPUs (AMD EPYC), summing to 10 s.", "r²SCANh relaxation in a fixed cell for the elastic constants, 2 runs (2 atoms, 4×4×4 k-mesh, 1 step): 5 s each on 16 vCPUs (AMD EPYC).", "r²SCAN single point for the elastic constants, 4 runs (2 atoms): from 1 s (4×4×4 k-mesh) to 2 s (7×7×7 k-mesh) on 4 vCPUs (AMD EPYC), summing to 6 s.", "Together these used 3.7 vCPU-minutes."]}}